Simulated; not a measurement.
{"formula": "EuIn2As2", "space_group": "P6_3/mmc", "property": "the elastic constants, and the bulk, shear and Young's moduli, in a hybrid", "method": {"name": "small strains in a hybrid, starting from the crystal as relaxed in r²SCAN0", "program": "dft", "run_in": "r²SCAN0", "as_run": ["The DFT code strained the relaxed crystal in r²SCAN0. Its stresses aren't corrected for its coarse k-mesh, since we make no such correction for a magnetic insulator."], "in_general": "The crystal is strained slightly along each independent direction, in the hybrid that relaxed it and its own magnetic order. Each cell's atoms are relaxed on a coarse k-mesh, and r²SCAN's change of stress on a fine one corrects for that, except in a magnetic or correlated insulator, or where a strain nearly closes r²SCAN's gap. The moduli are Hill's means at 0 K. The DFT code relaxes the crystal and each strained cell's atoms, and gives the stresses. Our own scripts combine them and fit the constants."}, "notes": ["The DFT code strained the relaxed crystal in r²SCAN0. Its stresses aren't corrected for its coarse k-mesh, since we make no such correction for a magnetic insulator."], "values": {"bulk_modulus_in_GPa": 55, "shear_modulus_in_GPa": 36, "Young's_modulus_in_GPa": 89}, "structure": {"cell": {"a": 4.218, "c": 17.998}, "sites": [["Eu", "2a", 0, 0, 0], ["In", "4f", "1/3", "2/3", 0.1729], ["As", "4f", "1/3", "2/3", 0.6083]], "relaxed_in": "r²SCAN0", "starting_structure": "a measured one from the Crystallography Open Database"}, "notes_on_the_results": {"notes": ["Elastic constants in GPa (atoms relaxed under strains of about 1%, x along a and y in the plane of a and b): C₁₁ = 107, C₁₂ = 30.8, C₁₃ = 30.0, C₃₃ = 99.5, C₄₄ = 34.6.", "A polycrystal, by Hill's mean: bulk modulus 55.1 GPa, shear modulus 36.3 GPa, Young's modulus 89.4 GPa, Poisson's ratio 0.23."]}, "run_times": {"this_calculation": ["r²SCAN0 relaxation in a fixed cell for the elastic constants, 5 runs (10 atoms, 50 k-points, spin-polarised): from 4.4 min (5 steps) to 4.8 min (4 steps) on 16 vCPUs (Intel Xeon), summing to 23 min."]}}